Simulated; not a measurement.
{"formula": "La2PdAu", "space_group": "Pmc2_1", "property": "relaxed structure and formation energy", "method": {"name": "r²SCAN", "program": "our DFT code", "known_error": "On alloys and other crystals with few anions or none in our tests, it missed measured formation enthalpies by 0.05 eV per atom and volumes by 1.5% on average. Its competing phases and elements may have used any of our builds. Put on one zero, their energies agreed within 0.13 meV per atom in nine of ten, but about one magnetic run in fifty ended in another state."}, "notes": ["A learned potential took the relaxation's first steps, and DFT finished it. No distortion of lower symmetry was looked for, except any that an order of spins or orbitals brings, so the crystal may be unstable against one.", "The values with spin–orbit coupling rest on a further run, with no atom moved. All the others leave it out. In our tests on six compounds, our DFT code and VASP differed by 0.01 eV per atom on average in the coupling's effect on the formation energy.", "The hull is built from a list of measured and predicted phases of these elements, in the same method. Most of those were relaxed by a learned potential and then loosely by DFT, which in a few left the potential's cell as it was.", "In our tests the cohesive energies of 22 transition metals missed by 0.4 eV per atom on average, and a compound carries its elements' errors in proportion.", "The states at the Fermi level are averaged over about 0.1 eV.", "A label such as La1 counts that element's sites, in the structure's order.", "The formation energy is relative to double hcp La, fcc Pd (ferromagnetic in r²SCAN, unlike the real metal; the moments lower that metal by about 10 meV per Pd atom) and fcc Au."], "values": {"formation_energy_eV_per_atom": -0.869, "energy_above_hull_meV_per_atom": 4, "cohesive_energy_eV_per_atom": 4.71, "band_gap_eV": 0.0, "states_at_fermi_level_per_eV_per_atom": 0.84, "unenhanced_sommerfeld_coefficient_mJ_per_K2_per_mol_of_atoms": 1.97, "density_g_per_cm3": 9.06, "volume_Å3_per_atom": 26.63, "magnetic_order": "none", "formation_energy_with_spin_orbit_eV_per_atom": -0.882, "band_gap_with_spin_orbit_eV": 0.0, "states_at_fermi_level_with_spin_orbit_per_eV_per_atom": 0.84, "dimensions_of_bonding": 3, "is_polar": true, "nearest_neighbours_Å": {"Pd–Au": 3.03, "La–Pd": 3.04, "La–Au": 3.11}, "neighbours": {"La1": "3 Pd (1 at 3.04, 1 at 3.18 and 1 at 3.19 Å), 4 Au (2 at 3.18 and 2 at 3.21 Å) and 8 La at 3.86 to 4.06 Å", "La2": "3 Au (1 at 3.11, 1 at 3.15 and 1 at 3.17 Å), 4 Pd (2 at 3.16 and 2 at 3.20 Å) and 8 La at 3.86 to 4.06 Å", "Pd": "2 Au at 3.03 Å and 7 La at 3.04 to 3.20 Å", "Au": "2 Pd at 3.03 Å and 7 La at 3.11 to 3.21 Å"}, "shortest_distances_of_other_pairs_Å": {"Pd–Pd": 3.98, "Au–Au": 3.98}, "lowest_mixture_of_other_formulas": [{"formula": "LaAu", "space_group": "Cmcm", "share_of_atoms": 0.5, "formation_energy_eV_per_atom": -0.9, "structure_is_from": "the Materials Project"}, {"formula": "LaPd", "space_group": "Cmcm", "share_of_atoms": 0.5, "formation_energy_eV_per_atom": -0.844, "structure_is_from": "the Materials Project"}], "energy_above_that_mixture_meV_per_atom": 4}, "structure": {"cell": {"a": 4.807, "b": 5.837, "c": 7.595}, "sites": [["La", "2a", 0, 0.1149, 0], ["La", "2b", 0.5, 0.3942, 0.3728], ["Pd", "2a", 0, 0.3991, 0.6435], ["Au", "2b", 0.5, 0.102, 0.7251]], "relaxed_in": "r²SCAN", "before_relaxation": {"source": "a guess, made by putting other elements into a known structure and scaling its cell", "space_group": "Pmc2_1", "cell": {"a": 4.702, "b": 5.875, "c": 7.611}, "sites": [["La", "2a", 0, 0.1337, 0], ["La", "2b", 0.5, 0.3895, 0.3673], ["Pd", "2a", 0, 0.3879, 0.6391], ["Au", "2b", 0.5, 0.1107, 0.7165]]}}, "notes_on_the_results": {"notes": ["Another structure of this formula, one from OQMD in space group Amm2, lies 4 meV per atom above the crystal, which counts as a tie, and has nearly the same volume.", "No lower state came from starting with parallel or opposed spins."]}, "run_times": {"relaxation_and_ground_state": ["The learned potential PET-MAD, first guess at the structure, which DFT may not use (8 atoms): 12 s on 4 vCPUs (Intel Xeon).", "Our DFT code, r²SCAN single point, 17 runs (8 atoms): from 22 s (160 k-points, light settings) to 67 s (160 k-points, spin-polarised, light settings) on 4 vCPUs (Intel Xeon), summing to 15 min.", "Our DFT code, r²SCAN single point, 2 runs (16 atoms, 96 k-points, spin-polarised, light settings): 40 to 44 s each on 16 vCPUs (Intel Xeon).", "Our DFT code, r²SCAN relaxation (8 atoms, 180 k-points, 6 steps): 26 s on 16 vCPUs (Intel Xeon).", "Our DFT code, r²SCAN single point with band energies (8 atoms, 224 k-points, bands at 180 k-points): 30 s on 16 vCPUs (Intel Xeon).", "Our DFT code, r²SCAN single point with density of states (8 atoms, 108 k-points, 864-point k-mesh for the density of states): 32 s on 16 vCPUs (Intel Xeon).", "Our DFT code, r²SCAN+SOC single point with density of states (8 atoms, 108 k-points, 864-point k-mesh for the density of states): 70 s on 16 vCPUs (Intel Xeon).", "Together these used 2.1 vCPU-hours."]}}